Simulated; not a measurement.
{"formula": "Ca2IrIn3", "space_group": "P6_3/mmc", "property": "Mössbauer parameters", "of": {"nucleus": "193Ir"}, "method": {"name": "r²SCAN", "program": "dft", "known_error": "These runs use's own PAW data, which differ from the ground state's."}, "notes": ["Spin–orbit coupling is left out, which can move the gradients at and beside Ir and In. In our tests it moved some heavy elements' by next to nothing, and Bi's in Bi₂Se₃ by over half."], "structure": {"cell": {"a": 5.911, "c": 9.146}, "sites": [["Ca", "4f", "1/3", "2/3", 0.0527], ["Ir", "2a", 0, 0, 0], ["In", "6h", 0.8362, 0.6724, 0.25]], "relaxed_in": "r²SCAN", "starting_structure": "a calculated one from the Alexandria database"}, "values": {"sites": {"Ir": {"isomer_shift_mm_per_s": -0.66, "quadrupole_splitting_mm_per_s": -0.61, "Vzz_1e21_V_per_m2": -3.94, "asymmetry": 0, "Vzz_axis": "along c"}}}, "ground_state": {"method": "r²SCAN", "program": "dft", "energy_above_hull_meV_per_atom": 41, "magnetic_order": "none"}, "notes_on_the_results": {"notes": ["The parameters are for atoms at rest. Velocities are for the γ ray of 73 keV. The splitting has the sign of eQVzz, for the ground level's tabulated quadrupole moment Q of +751 mb (Stone, IAEA, INDC(NDS)-0833, 2021).", "At Ir, a coarser mesh of k-points changes the quadrupole splitting by 0.12 mm/s.", "By Löwdin's projections in the DFT code, Ir's d orbitals hold 8.19 electrons, and dxy + dx²−y² − (dxz + dyz)/2 − dz² is +0.12, with z along the axis of Vzz. These counts move charge from anions to cations, so they compare only between sites with like neighbours, and to about 0.03 electron. A positive imbalance makes Vzz more positive, but uneven p orbitals, which aren't counted, often outweigh it.", "The isomer shift is against Ir metal, from the density at the nucleus by a straight line that is fitted to the measured shifts of 7 sites. So few sites make the known error itself unsure, and five of them are complex ions, which we calculated in salts of our own choice."]}, "run_times": {"this_property": ["r²SCAN single point with electric field gradients (12 atoms, 847 k-points): 36 s on 4 vCPUs (Intel Xeon).", "r²SCAN single point with electric field gradients on a coarser k-mesh as a check (12 atoms, 486 k-points): 27 s on 4 vCPUs (Intel Xeon).", "r²SCAN single point (12 atoms, 486 k-points): 35 s on 4 vCPUs (AMD EPYC).", "Together these used 6.5 vCPU-minutes."]}}